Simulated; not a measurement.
{"formula": "Cs4RbK3H8", "space_group": "R-3m", "property": "effective masses", "method": {"name": "r²SCAN+rVV10 without spin–orbit coupling or phonons, as the bare bands' conductivity masses, averaged over each edge's carriers at 300 K", "program": "The DFT code and BoltzTraP2 26.3.1", "known_error": "In our tests against HSE06 with spin–orbit coupling, r²SCAN's mean masses were 8% off for the electrons of 12 semiconductors and 13% off for the holes of nine, which were mostly too light."}, "notes": ["A carrier's mass is the harmonic mean over directions.", "The distance to the next band is the least at one k-point, among the states within 0.1 eV of the edge.", "The calculated cell is nearly 4 copies of a smaller one. That folds the bands, so the next band can be the same one, brought from another wavevector.", "The remaining notes are on the crystal's structure and ground state.", "The gap in r²SCAN+rVV10 is typically 20 to 30% too narrow, by our tests."], "structure": {"cell": {"a": 8.406, "c": 21.124}, "sites": [["Cs", "3a", 0, 0, 0], ["Cs", "9e", 0.5, 0, 0], ["Rb", "3b", 0, 0, 0.5], ["K", "9d", 0.5, 0, 0.5], ["H", "6c", 0, 0, 0.241], ["H", "18h", 0.1639, 0.8361, 0.0914]], "relaxed_in": "r²SCAN+rVV10", "starting_structure": "a calculated one from the Alexandria database"}, "values": {"electron_mass_mₑ": 0.53, "electron_masses_by_direction_mₑ": {"in the ab plane": 0.47, "along c": 0.68}, "electron_density_of_states_mass_mₑ": 0.67, "effective_density_of_conduction_states_at_300_K_per_cm3": 1.4e+19, "distance_to_the_next_conduction_band_eV": 0.02, "hole_mass_mₑ": 1.0, "hole_masses_by_direction_mₑ": {"in the ab plane": 1.4, "along c": 0.72}, "hole_density_of_states_mass_mₑ": 1.2, "effective_density_of_valence_states_at_300_K_per_cm3": 3.3e+19, "distance_to_the_next_valence_band_eV": 0.0}, "ground_state": {"method": "r²SCAN+rVV10", "program": "dft", "energy_above_hull_meV_per_atom": 18, "magnetic_order": "none"}, "run_times": {"this_property": ["r²SCAN+rVV10 single point with band energies, 5 runs (16 atoms, 3×3×3 k-mesh): from 6 s (bands at 19 k-points) to 22 s (bands at 320 k-points) on 16 vCPUs, summing to 72 s.", "BoltzTraP2, band interpolation and Boltzmann transport (16 atoms, 8 bands, 229 irreducible k-points): 3 s on 4 vCPUs (AMD EPYC).", "Together these used 19 vCPU-minutes."]}}